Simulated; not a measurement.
{"series": "The resistance of grain boundaries in Co (hcp): symmetric tilt about [0001]", "what_changes": "the tilt angle, which is 0° on (11-20). A member keeps its usual name, which may be another description of the same boundary.", "about": "These values are gathered from the members' own records, and the series may have further members that aren't given here. A pair of members is compared in the methods that have both. The methods disagree on it if two put it in opposite orders, each by more than any stated margin, and it's otherwise too close to tell if one is within that margin. Signs are counted likewise. A percentage is null where the mean size is within the margin. Agreement between methods doesn't show that they're right.", "quantities": [{"quantity": "the specific resistance at 300 K, in fΩ m²", "methods_and_checks": ["The resistance leaves out the perfect crystals' ballistic one. In a magnet each spin's resistance is found alone, and the two are combined in parallel. This method missed its lab check. As a share of what measured polycrystals show for each boundary crossed, which is itself uncertain by up to twofold, the median resistance of clean coincidence boundaries was about 90% in Al, 20% in Cu and 20% in Ni. Against less certain measurements it was about 50% in Au and 80% in Mo. Aluminium's coherent twin resisted 9 times as much as in its one measurement, in each of two programs. Earlier studies by this method missed too, as real boundaries in bulk metals resisted more than the calculated ones."], "members": [{"member": "Σ19 (32-50)[0001] symmetric tilt boundary, at 13.2°"}, {"member": "Σ7 (21-30)[0001] symmetric tilt boundary, at 21.8°"}, {"member": "Σ13 (31-40)[0001] symmetric tilt boundary, at 32.2°"}, {"member": "Σ7 (41-50)[0001] symmetric tilt boundary, at 38.2°"}]}]}